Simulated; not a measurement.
{"formula": "Ca2Au2Ge", "space_group": "C2/c", "property": "plasma frequency and Fermi velocity", "method": {"name": "r²SCAN", "program": "The DFT code and BoltzTraP2 26.3.1", "known_error": "In our tests on 28 metals, its plasma frequencies missed the measured ones by 13% in the median and were mostly too high, most of all in the magnets Fe and FeSn, at 1.7 and 2.6 times the measured."}, "notes": ["BoltzTraP2 interpolated the bands from 2076 irreducible k-points. The sums over the Fermi surface are at 300 K, without spin–orbit coupling. The plasma frequency is Drude's, unscreened. All electrons are taken to have one mean free path λ, which isn't calculated. Correlations that make electrons heavier are left out."], "values": {"plasma_frequency_eV": 2.52, "rms_fermi_velocity_1e5_m_per_s": 4.51, "resistivity_times_mean_free_path_1e-16_ohm_m2": 38.5, "lowest_plasma_frequency_eV": 2.16, "highest_plasma_frequency_eV": 3.09, "resistivity_times_mean_free_path_along_best_axis_1e-16_ohm_m2": 30.6, "resistivity_times_mean_free_path_along_worst_axis_1e-16_ohm_m2": 45.6}, "structure": {"cell": {"a": 10.039, "b": 5.78, "c": 8.06, "beta": 106.91}, "sites": [["Ca", "8f", 0.154, 0.131, 0.1508], ["Au", "8f", 0.1294, 0.3786, 0.484], ["Ge", "4e", 0, 0.6958, 0.25]], "relaxed_in": "r²SCAN", "starting_structure": "a calculated one from the Alexandria database"}, "ground_state": {"method": "r²SCAN", "program": "dft", "energy_above_hull_meV_per_atom": 77, "magnetic_order": "none"}, "notes_on_the_results": {"notes": ["The plasma frequency is 3.09 eV at 19° from c, 2.19 at 19° from the normal to the bc plane and 2.16 along b, with a root mean square of 2.52.", "The resistivity times λ is 30.6 × 10⁻¹⁶ Ω m² at 29° from c, 43.1 at 29° from the normal to the bc plane and 45.6 along b, with a harmonic mean of 38.5."]}, "run_times": {"this_property": ["r²SCAN single point with band energies, 8 runs (10 atoms, 200 k-points): from 15 s (bands at 93 k-points) to 1.9 min (bands at 1,038 k-points) on 16 vCPUs, summing to 6.4 min.", "BoltzTraP2, band interpolation and Boltzmann transport, 4 runs (10 atoms): from 3 s (4 bands, 93 irreducible k-points) to 14 s (5 bands, 2,076 irreducible k-points) on 4 vCPUs (AMD EPYC), summing to 25 s.", "Together these used 1.7 vCPU-hours."]}}